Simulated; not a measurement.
{"formula": "CaCu3Ti4O12", "space_group": "Im-3", "property": "surface energy and band edges", "of": {"face": "(2 1 1)", "terminations": ["half a plane of O, with O at 0.26 Å and Cu2Ti2O2 at 0.48 Å beneath it as cut", "half a plane of O, with O at 0.38 Å, O at 0.65 Å and O at 0.87 Å beneath it as cut"]}, "method": {"name": "r²SCAN on a slab", "program": "dft"}, "notes": ["The cut leaves half of one plane on each side, and a face that ends in a whole plane can have very different values.", "The cut breaks 12.0 Ti–O (1.96 Å), 8.2 Ca–O (2.60 Å) and 5.2 Cu–O (1.96 Å) bonds per nm², besides 6.7 Cu–O (2.79 Å) contacts, for the two new faces together.", "The slab's two sides differ, so its energy and stress are their means, and any pair of numbers is in the order of the terminations.", "The slab is bare and stoichiometric. A learned potential (PET-OMat) chose its cut and starting positions, from which r²SCAN relaxed it, with its middle held.", "The remaining notes are on the crystal's structure and ground state.", "r²SCAN can choose the wrong magnetic order, or give one to a crystal that really has none."], "caution": "Some of these results are doubtful; see the notes after them.", "values": {"mean_surface_energy_J_per_m2": null, "ionisation_energy_eV": null, "electron_affinity_eV": null}, "structure": {"cell": {"a": 7.387}, "sites": [["Ca", "2a", 0, 0, 0], ["Cu", "6b", 0, 0.5, 0.5], ["Ti", "8c", 0.25, 0.25, 0.25], ["O", "24g", 0, 0.1777, 0.3032]], "relaxed_in": "r²SCAN", "starting_structure": "a measured one from the Crystallography Open Database", "slab": {"atoms": 240, "thickness_A": 18.1, "surface_cell": {"a": 10.45, "b": 12.79, "gamma": 90.0}}}, "ground_state": {"method": "r²SCAN", "program": "dft", "energy_above_hull_meV_per_atom": 11, "magnetic_order": "antiferromagnetic"}, "notes_on_the_results": {"notes": ["The slab, or the cell that it's set against, may not have kept the crystal's state of spins and orbitals, since the slab has under a quarter of that cell's gap. So its figures are unreliable, and none is given as a value.", "The remaining notes are on the crystal's structure and ground state.", "Without a U, the gap in r²SCAN of a compound with moments on an open d shell can be several times too narrow."], "on_the_method": {"known_error": "None applies, since it gives no value."}}, "run_times": {"this_property": ["The learned potential PET-OMat, first guess at the structure, which DFT may not use (40 atoms): 13 s on 4 vCPUs (Intel Xeon).", "The learned potential PET-OMat, screening and relaxations of candidate slabs, 6 runs: from 10 s (at most 96 atoms) to 6.6 min (at most 200 atoms, 1 face) on 16 vCPUs, summing to 17 min.", "r²SCAN single point, 14 runs (spin-polarised): from 73 s (80 atoms, 6 k-points, cell with vacuum) to 22 min (240 atoms, 4 k-points, cell with vacuum) on 16 vCPUs (AMD EPYC), summing to 1.7 h.", "r²SCAN single point, 4 runs (40 atoms, spin-polarised): from 45 s (33 k-points) to 72 s (32 k-points) on 4 vCPUs (AMD EPYC), summing to 3.7 min.", "r²SCAN single point, 4 runs (spin-polarised, cell with vacuum): from 37 min (240 atoms, 30 k-points) to 85 min (320 atoms, 24 k-points) on 32 vCPUs (Intel Xeon), summing to 3.5 h.", "r²SCAN single point, 3 runs (40 atoms, spin-polarised): from 2.9 min (108 k-points) to 7.0 min (576 k-points) on 4 vCPUs (Intel Xeon), summing to 14 min.", "r²SCAN relaxation in a fixed cell, 3 runs (spin-polarised, cell with vacuum): from 1.9 min (80 atoms, 6 k-points, 6 steps) to 8.9 min (160 atoms, 4 k-points, 8 steps) on 16 vCPUs (AMD EPYC), summing to 14 min.", "r²SCAN relaxation in a fixed cell, 2 runs (240 atoms, spin-polarised, cell with vacuum, 8 steps): 13 min (6 k-points) and 29 min (12 k-points) on 32 vCPUs (AMD EPYC).", "r²SCAN single point with band energies (120 atoms, 12 k-points, bands at 14 k-points, spin-polarised, cell with vacuum): 5.0 min on 16 vCPUs (AMD EPYC).", "r²SCAN single point with band energies (40 atoms, 3×3×3 k-mesh, bands at 1 k-point, spin-polarised): 26 s on 4 vCPUs (AMD EPYC).", "r²SCAN single point with band energies (240 atoms, 30 k-points, bands at 14 k-points, spin-polarised, cell with vacuum): 72 min on 32 vCPUs (Intel Xeon).", "HSE06 single point with band energies (40 atoms, 3×3×3 k-mesh, bands at 3 k-points, spin-polarised): 43 s on 32 vCPUs (AMD EPYC).", "HSE06 single point (80 atoms, 6 k-points, spin-polarised, cell with vacuum): 12 min on 16 vCPUs (AMD EPYC).", "Together these used 215 vCPU-hours.", "These runs were for 6 cuts of its faces together."]}}